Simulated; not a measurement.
{"case": "P in place of Si at the interface of C54-TiSi₂(010) on Si(001)", "method": "The results below are calculated by density functional theory, and not measured. Each follows the name of its functional. The learned potential PET-MAD relaxed 284 starting structures. From its lowest and displacements of the best, r²SCAN in our DFT code (PAW, 500 eV, Gaussian smearing of 0.1 eV) relaxed 22 to 0.02 eV/Å on a shifted 3×3 k-mesh, and gave the listed sites' values on 5×5. The slab has a dipole correction. Its two ends are held, at the distance that PET-MAD's relaxation or else the clean cell gave, unless r²SCAN's stress across it was over 0.3 GPa and so reset that. HSE06, also in our DFT code, ran on the whole cell at r²SCAN's structures. Its value is its difference from r²SCAN on 3×3, added to r²SCAN's. Taking that on 2×2 instead moves the energies and shifts that are given by up to 0.02 eV. For 5 of HSE06's sites our DFT code warned that a state with a gap or unpaired electrons might lie lower, which wasn't pursued. Band edges are the bulk crystal's in the same functional, placed in the cell by the potential at its atoms. For the lower density, only each region's lowest site, and any undistorted rival of a distorted one, were relaxed again by r²SCAN in a wider cell, with spin where they had it and values on 3×3. The meshes leave a change of under about 0.03 eV between the densities unresolved. A site has spin only where a moment is given. Nothing has spin–orbit coupling.", "check_against_measurements": "This method failed its check against measurements: r²SCAN missed 14 segregation and partition energies at silicides and germanides by 0.46 eV (root mean square), against 0.28 eV for guessing zero, though nearly all of those rest on one study each and about half weren't at equilibrium. Its shifts at the lowest site missed 22 measured changes in the effective barrier, mostly at unknown densities of dopant, by 0.26 eV, against 0.29 eV for guessing no change, and had the right sign for only 11 of the 15 that were 0.1 eV or more. No measurement tested the segregation energy from the semiconductor's interior, which site is lowest, the barriers themselves, or any value in HSE06 or at the lower density.", "numerical_checks": "In 24 cases at contacts, r²SCAN single points in VASP came within 0.08 eV of our DFT code's for one segregation energy each and any shift, and a finer k-mesh moved those by up to 0.04 eV. A longer search found no lower site for that energy but for a form of Se in Si that only a dense sheet can take. A slab thinner by a fifth moved four dopants' energies at one contact by up to 0.07 eV from the semiconductor's interior and 0.13 eV from the metal's.", "limits": "This is one ordered interface at 0 K, with one dopant atom in each cell. It has no steps, dislocations, vacancies, clusters or second phases, which can dominate a real sample, and nothing tests whether so much of the dopant would dissolve.", "interface": "Calculated figures here are r²SCAN's, unless another method is named. C54-TiSi₂ (space group Fddd, with a = 8.23, b = 4.78 and c = 8.52 Å before straining) is laid with its (010) face on Si(001), and its [1 0 0] direction along the semiconductor's [3 1 0]. The semiconductor has r²SCAN's own lattice, and the contact is strained to fit it, by +4.6% along that direction and +1.0% across it. That leaves it under a mean tension of 5.6 GPa, which a relaxed film lacks. That stress lowers a dopant's energy inside the contact by about 0.17 eV for each 5 Å³ that it adds, and does the opposite for one that shrinks the crystal. This orientation was picked because it fits a small cell, and needn't be the one in which a real film grows. The Si ends in a plane of 5 Si, with 1 bond between those atoms. The next plane has 1 Ti, and the one over it 4 Si and 2 Ti. The bonds from the semiconductor to the contact, up to 1.2 times the sum of the covalent radii, are 18 Si–Ti of 2.52 to 3.15 Å and 6 Si–Si of 2.41 to 2.45 Å. The slab has 29 Å of the semiconductor under 17 Å of the contact. The contact's far face is held on the strained crystal's sites, and is bare. The clean slab is calculated without spin, though r²SCAN would give that face moments of up to 0.5 μB an atom. Hydrogen closes every bond of the semiconductor's far face. The learned potential PET-MAD searched over where each crystal ends and how the two lie, with single atoms of Ti and Si added or removed, and r²SCAN relaxed 10 of its lowest structures. The lowest of those was taken. Short anneals with that potential then found no lower arrangement of the same atoms. The search may have missed a lower structure, and kept only abrupt ones, so any mixing or further reaction of the two crystals is left out. The structure wasn't compared with a measured one.", "definitions": "The segregation energy is that of the cell with P on the lowest site found at the interface, less that with it on the lowest found in one side's interior, both in place of Si. It is negative where the dopant prefers the interface, which reaches from about 3.4 Å under the boundary to 4.2 Å over it. The boundary is the height at which Si, below, meets C54-TiSi₂. The energies in sites count from that lowest site at the interface. Every cell is neutral and has one dopant, so in an interior too the dopants form a sheet. Its carriers can pass to the other side, 1 to 2 nm away, so that reference isn't a bulk crystal's at a set Fermi level. The shift is the doped cell's barrier for electrons less the clean cell's, from the electrostatic potential at the deep atoms of each side, so that it includes any band bending in the first 1 to 2 nm. The barrier for holes changes by as much the other way. A barrier lies between the Fermi level and a band edge of bulk Si, and is negative where the Fermi level is in that band. P was also tried in place of Ti or as an interstitial, with DFT only where the potential put that near the lowest. Sites that replace different atoms are compared at the chemical potentials that the crystals Si and TiSi₂ set.", "warnings": ["In r²SCAN the fit leaves C54-TiSi₂ under a mean tension of 5.6 GPa, which can move a misfitting dopant's energy there by tenths of an eV from a relaxed film's.", "Some of these results are doubtful; see the notes after them."], "dopant_density_in_1e14_per_cm2": 1.35, "segregation_energy_eV": {"from the interior of Si": {"r2SCAN": -0.94, "HSE06": -1.03}, "from the interior of C54-TiSi₂": {"r2SCAN": -0.16, "HSE06": -0.16}}, "electron_barrier_shift_eV": {"r2SCAN": 0.0, "HSE06": 0.0}, "lowest_site_at_the_interface": {"relaxed_in": "r2SCAN", "place": "the second atomic layer of C54-TiSi₂", "sort": "in place of Si", "height_over_the_boundary_A": 1.2, "neighbours": "2 Si at 2.31 to 2.48 Å and 3 Ti at 2.52 to 2.74 Å", "replaces_atom": 123}, "partition_energy_eV": {"inside C54-TiSi₂ less inside Si": {"r2SCAN": -0.78, "HSE06": -0.87}}, "barriers_eV": {"r2SCAN": {"clean": {"for electrons": 0.27, "for holes": 0.51}, "doped": {"for electrons": 0.27, "for holes": 0.51}}, "HSE06": {"clean": {"for electrons": 0.38, "for holes": 0.77}, "doped": {"for electrons": 0.38, "for holes": 0.77}}}, "at_a_lower_density_in_r2SCAN": {"dopant_density_in_1e14_per_cm2": 0.67, "segregation_energy_eV": {"from the interior of Si": -0.93, "from the interior of C54-TiSi₂": -0.16}, "electron_barrier_shift_eV": 0.0, "neighbours_at_the_interface": "2 Si at 2.31 to 2.50 Å and 3 Ti at 2.51 to 2.72 Å"}, "sites": [{"relaxed_in": "r2SCAN", "place": "the interior of Si", "sort": "in place of Si", "height_over_the_boundary_A": -15.0, "neighbours": "4 Si at 2.34 Å", "replaces_atom": 53, "counts_as_the_interface": false, "energy_eV": {"r2SCAN": 0.94, "HSE06": 1.03}, "raises_the_upper_ends_levels_against_the_lowers_by_eV": {"r2SCAN": 0.37}}, {"relaxed_in": "r2SCAN", "place": "the seventh atomic layer of Si", "sort": "in place of Si", "height_over_the_boundary_A": -8.2, "neighbours": "4 Si at 2.34 to 2.35 Å", "replaces_atom": 67, "counts_as_the_interface": false, "energy_eV": {"r2SCAN": 0.84}, "raises_the_upper_ends_levels_against_the_lowers_by_eV": {"r2SCAN": 0.32}}, {"relaxed_in": "r2SCAN", "place": "the third atomic layer of Si", "sort": "in place of Si", "height_over_the_boundary_A": -2.8, "neighbours": "3 Si at 2.28 to 2.31 Å and 1 Ti at 2.68 Å", "replaces_atom": 108, "largest_move_of_another_atom_A": 0.9, "counts_as_the_interface": true, "energy_eV": {"r2SCAN": 0.21, "HSE06": 0.15}, "electron_barrier_shift_eV": {"r2SCAN": -0.09, "HSE06": -0.11}}, {"relaxed_in": "r2SCAN", "place": "the second atomic layer of Si", "sort": "in place of Si", "height_over_the_boundary_A": -1.6, "neighbours": "4 Si at 2.28 to 2.30 Å", "replaces_atom": 119, "counts_as_the_interface": true, "energy_eV": {"r2SCAN": 0.01, "HSE06": -0.05}, "electron_barrier_shift_eV": {"r2SCAN": -0.13, "HSE06": -0.16}}, {"relaxed_in": "r2SCAN", "place": "the first atomic layer of Si", "sort": "in place of Si", "height_over_the_boundary_A": -0.3, "neighbours": "3 Si at 2.27 to 2.34 Å and 1 Ti at 2.59 Å", "replaces_atom": 115, "moved_off_that_site_A": 0.5, "counts_as_the_interface": true, "energy_eV": {"r2SCAN": 0.06}, "electron_barrier_shift_eV": {"r2SCAN": -0.08}}, {"relaxed_in": "r2SCAN", "place": "the second atomic layer of C54-TiSi₂", "sort": "in place of Si", "height_over_the_boundary_A": 1.2, "neighbours": "2 Si at 2.31 to 2.48 Å and 3 Ti at 2.52 to 2.74 Å", "replaces_atom": 123, "counts_as_the_interface": true, "energy_eV": {"r2SCAN": 0.0, "HSE06": 0.0}, "electron_barrier_shift_eV": {"r2SCAN": 0.0, "HSE06": 0.0}}, {"relaxed_in": "r2SCAN", "place": "the third atomic layer of C54-TiSi₂", "sort": "in place of Si", "height_over_the_boundary_A": 2.5, "neighbours": "4 Ti at 2.45 to 2.70 Å and 2 Si at 2.60 to 2.61 Å", "replaces_atom": 141, "counts_as_the_interface": true, "energy_eV": {"r2SCAN": 0.14}, "electron_barrier_shift_eV": {"r2SCAN": 0.01}}, {"relaxed_in": "r2SCAN", "place": "the interior of C54-TiSi₂", "sort": "in place of Si", "height_over_the_boundary_A": 7.2, "neighbours": "4 Si at 2.52 to 2.93 Å and 5 Ti at 2.52 to 2.93 Å", "replaces_atom": 180, "counts_as_the_interface": false, "energy_eV": {"r2SCAN": 0.2}}, {"relaxed_in": "r2SCAN", "place": "the interior of C54-TiSi₂", "sort": "in place of Si", "height_over_the_boundary_A": 9.6, "neighbours": "5 Ti at 2.53 to 2.91 Å and 3 Si at 2.56 to 2.77 Å", "replaces_atom": 159, "counts_as_the_interface": false, "energy_eV": {"r2SCAN": 0.16, "HSE06": 0.16}}], "change_in_an_electrons_potential_energy": {"about": "In r²SCAN, with the dopant on that lowest site: the median over the other atoms in slices of 4 Å, against the deep atoms of Si.", "height_over_the_boundary_A": [-29, -26, -22, -18, -14, -10, -6, -2, 2, 6, 10, 14, 17], "eV": [0.0, 0.0, 0.0, 0.0, 0.0, 0.0, 0.0, 0.0, -0.02, -0.01, 0.0, 0.01, 0.01]}, "structures": {"about": "Cartesian positions in Å, both relaxed in r²SCAN. The doped one has the lowest site at the interface, and began from PET-MAD's relaxed structure. Atoms count from 1.", "cell": [[3.8496, 7.6993, 0.0], [-7.6993, 3.8496, 0.0], [0.0, 0.0, 59.586]], "boundary_z": 36.43, "held_atoms": [1, 2, 9, 10, 17, 18, 25, 26, 33, 34, 41, 42, 43, 44, 45, 46, 47, 48, 49, 50, 173, 174, 175, 176, 177, 178, 200, 201, 202, 203, 204, 205], "clean": ["Si -3.531 3.839 7.873", "Si -3.879 5.763 9.159", "Si -1.948 1.913 10.519", "Si -1.911 3.838 11.879", "Si -3.836 11.537 13.239", "Si 0.011 1.913 14.600", "Si -1.914 9.612 15.961", "Si -5.763 3.837 17.322", "Si -3.531 7.689 7.875", "Si -3.879 9.614 9.160", "Si -1.949 5.763 10.519", "Si -1.911 7.688 11.878", "Si 0.014 3.838 13.239", "Si 0.011 5.762 14.600", "Si -5.763 5.762 15.961", "Si -5.763 7.687 17.322", "Si -7.380 3.839 7.875", "Si -0.028 1.913 9.161", "Si -1.948 9.613 10.519", "Si -5.760 3.838 11.879", "Si 0.014 7.687 13.239", "Si 0.011 9.612 14.600", "Si 1.936 5.762 15.961", "Si 1.936 7.686 17.322", "Si 0.321 3.838 7.875", "Si -0.029 5.763 9.159", "Si -5.798 5.763 10.520", "Si -5.761 7.688 11.879", "Si -3.836 3.838 13.240", "Si -3.839 5.763 14.600", "Si -1.914 1.912 15.961", "Si -1.913 3.837 17.321", "Si 0.317 7.688 7.872", "Si -0.027 9.613 9.159", "Si 1.900 5.764 10.519", "Si 1.938 7.688 11.879", "Si -3.836 7.688 13.239", "Si -3.838 9.612 14.600", "Si -1.914 5.762 15.961", "Si -1.913 7.687 17.322", "H -2.058 3.840 7.670", "H -4.098 3.837 6.500", "H -4.095 7.688 6.501", "H -2.058 7.689 7.674", "H -5.907 3.838 7.671", "H 3.602 7.690 6.502", "H -0.246 3.837 6.502", "H 1.794 3.838 7.672", "H 1.790 7.686 7.668", "H -0.251 7.690 6.500", "Si 0.012 7.686 18.684", "Si 0.012 9.612 20.044", "Si 1.936 5.760 21.405", "Si 1.936 7.684 22.766", "Si -3.835 7.686 24.127", "Si -3.837 9.610 25.489", "Si -1.905 5.751 26.850", "Si -1.908 7.671 28.208", "Si 0.021 3.839 29.586", "Si -3.837 3.837 18.683", "Si -3.837 5.761 20.044", "Si -1.913 1.911 21.406", "Si -1.912 3.836 22.767", "Si -3.840 11.534 24.127", "Si 0.008 1.909 25.487", "Si -1.916 9.605 26.854", "Si -5.755 3.841 28.201", "Si 0.012 7.683 29.579", "Si -3.838 7.686 18.683", "Si -3.838 9.611 20.044", "Si -1.913 5.761 21.406", "Si -1.911 7.687 22.766", "Si 0.015 3.834 24.127", "Si 0.018 5.758 25.489", "Si -5.761 5.760 26.838", "Si -5.768 7.680 28.202", "Si -3.844 3.828 29.583", "Si -3.838 11.536 18.683", "Si 0.012 1.912 20.044", "Si -1.912 9.611 21.405", "Si -5.764 3.837 22.766", "Si 0.012 7.685 24.130", "Si 0.008 9.612 25.489", "Si 1.941 5.765 26.854", "Si 1.934 7.698 28.210", "Si -3.843 7.651 29.551", "Si 0.011 3.836 18.683", "Si 0.012 5.761 20.044", "Si -5.762 5.761 21.404", "Si -5.760 7.684 22.766", "Si -3.839 3.836 24.126", "Si -3.831 5.761 25.487", "Si -1.919 1.918 26.850", "Si -1.911 3.834 28.227", "Si -7.679 3.871 29.552", "Si 0.011 5.763 30.950", "Si -5.757 5.755 32.384", "Si -5.655 7.774 33.661", "Si -3.944 3.662 35.020", "Si -4.582 5.644 36.228", "Si 0.014 9.603 30.949", "Si 1.999 5.780 32.226", "Si 2.007 7.657 33.621", "Si -3.801 7.712 35.158", "Si -3.839 9.612 36.748", "Si -3.857 5.744 30.957", "Si -1.898 1.907 32.310", "Si -1.922 3.835 33.662", "Si 3.833 7.658 35.160", "Si 0.685 2.072 36.230", "Si -3.834 9.611 30.833", "Si -1.931 5.760 32.307", "Si -1.978 7.708 33.617", "Si 0.112 4.029 34.951", "Si -0.353 5.997 36.362", "Si 0.034 1.926 30.965", "Si -1.970 9.592 32.232", "Si -5.851 3.742 33.677", "Si 0.014 7.683 34.804", "Si 0.394 9.356 36.374", "Ti -2.752 6.849 37.665", "Ti -5.762 5.777 38.760", "Si 1.625 6.012 37.725", "Si -0.051 3.373 38.125", "Si -2.544 2.439 38.929", "Si -1.269 5.300 38.936", "Ti -4.808 2.893 40.024", "Ti -3.836 9.631 41.186", "Si -0.351 2.052 40.127", "Si 2.253 7.442 40.070", "Si -0.561 6.504 41.273", "Si 0.587 8.920 41.274", "Ti -2.869 6.760 42.425", "Si 1.619 6.043 42.448", "Si 0.325 3.584 42.434", "Ti -1.080 0.867 37.678", "Ti 0.019 7.718 38.804", "Si -3.754 4.366 38.090", "Si -1.603 9.394 37.723", "Si -4.512 8.205 38.916", "Si -3.165 11.054 38.918", "Ti 0.992 4.835 40.039", "Ti -1.911 3.861 41.201", "Si -2.228 7.977 40.060", "Si -3.476 5.657 40.122", "Si -6.337 4.548 41.267", "Si -5.185 7.016 41.266", "Ti -0.953 0.960 42.428", "Si -4.145 4.136 42.434", "Si -1.593 9.377 42.445", "Ti -1.884 3.823 36.472", "Ti -5.761 5.784 43.600", "Si -2.524 2.618 43.611", "Si -1.297 5.104 43.611", "Ti -4.798 2.901 44.789", "Ti -3.836 9.634 45.983", "Si -0.323 2.212 44.799", "Si 2.271 7.431 44.808", "Si -0.603 6.457 45.992", "Si 0.631 8.962 45.993", "Ti -2.872 6.744 47.177", "Ti -5.760 5.784 48.353", "Si 1.600 6.068 47.183", "Si 0.354 3.576 47.178", "Si -2.526 2.635 48.361", "Si -1.295 5.084 48.361", "Ti -4.799 2.898 49.555", "Ti -3.835 9.633 50.735", "Si -0.326 2.189 49.562", "Si 2.277 7.450 49.563", "Si -0.602 6.476 50.767", "Si 0.631 8.942 50.768", "Ti -2.873 6.745 51.897", "Ti -5.760 5.783 53.086", "Si 1.596 6.060 51.897", "Si 0.357 3.582 51.898", "Si -2.529 2.619 53.086", "Si -1.290 5.097 53.085", "Ti 0.013 7.712 43.602", "Si -4.449 8.388 43.618", "Si -3.224 10.879 43.618", "Ti 0.976 4.818 44.790", "Ti -1.911 3.860 45.987", "Si -2.244 7.988 44.808", "Si -3.498 5.507 44.798", "Si -6.380 4.536 45.990", "Si -5.141 7.033 45.989", "Ti -0.950 0.975 47.177", "Ti 0.014 7.709 48.352", "Si -4.176 4.143 47.178", "Si -1.573 9.350 47.183", "Si -4.449 8.405 48.363", "Si -3.222 10.862 48.363", "Ti 0.977 4.819 49.555", "Ti -1.911 3.859 50.736", "Si -2.249 7.967 49.563", "Si -3.495 5.529 49.562", "Si -6.375 4.555 50.769", "Si -5.145 7.012 50.770", "Ti -0.948 0.971 51.897", "Ti 0.014 7.708 53.086", "Si -4.179 4.135 51.897", "Si -1.568 9.356 51.898", "Si -4.454 8.393 53.086", "Si -3.215 10.872 53.085"], "doped": ["Si -3.531 3.839 7.883", "Si -3.879 5.763 9.169", "Si -1.949 1.910 10.530", "Si -1.913 3.834 11.890", "Si -3.838 11.529 13.251", "Si 0.007 1.904 14.612", "Si -1.918 9.601 15.973", "Si -5.768 3.825 17.335", "Si -3.531 7.689 7.885", "Si -3.879 9.614 9.170", "Si -1.950 5.759 10.529", "Si -1.913 7.683 11.889", "Si 0.011 3.830 13.251", "Si 0.007 5.754 14.612", "Si -5.768 5.751 15.973", "Si -5.768 7.675 17.335", "Si -7.380 3.839 7.885", "Si -0.028 1.913 9.171", "Si -1.949 9.609 10.529", "Si -5.763 3.833 11.890", "Si 0.011 7.680 13.250", "Si 0.007 9.604 14.612", "Si 1.932 5.751 15.973", "Si 1.931 7.675 17.335", "Si 0.321 3.838 7.885", "Si -0.029 5.763 9.169", "Si -5.799 5.759 10.530", "Si -5.763 7.683 11.889", "Si -3.838 3.830 13.251", "Si -3.842 5.754 14.612", "Si -1.918 1.901 15.973", "Si -1.919 3.825 17.334", "Si 0.317 7.688 7.882", "Si -0.027 9.613 9.169", "Si 1.899 5.760 10.530", "Si 1.936 7.683 11.890", "Si -3.838 7.680 13.250", "Si -3.842 9.604 14.612", "Si -1.918 5.751 15.973", "Si -1.918 7.675 17.335", "H -2.058 3.840 7.680", "H -4.098 3.837 6.510", "H -4.095 7.688 6.511", "H -2.058 7.689 7.684", "H -5.907 3.838 7.681", "H 3.602 7.690 6.512", "H -0.246 3.837 6.512", "H 1.794 3.838 7.682", "H 1.790 7.686 7.678", "H -0.251 7.690 6.510", "Si 0.006 7.672 18.697", "Si 0.005 9.596 20.058", "Si 1.929 5.742 21.420", "Si 1.926 7.666 22.781", "Si -3.844 7.664 24.142", "Si -3.849 9.587 25.504", "Si -1.915 5.724 26.865", "Si -1.922 7.644 28.223", "Si 0.009 3.806 29.605", "Si -3.843 3.822 18.696", "Si -3.844 5.746 20.057", "Si -1.920 1.893 21.420", "Si -1.921 3.817 22.782", "Si -3.849 11.513 24.142", "Si -0.002 1.887 25.503", "Si -1.929 9.580 26.869", "Si -5.768 3.815 28.218", "Si -0.003 7.653 29.595", "Si -3.844 7.672 18.696", "Si -3.845 9.596 20.058", "Si -1.921 5.743 21.420", "Si -1.920 7.668 22.780", "Si 0.005 3.813 24.142", "Si 0.007 5.736 25.504", "Si -5.772 5.736 26.855", "Si -5.782 7.656 28.218", "Si -3.856 3.797 29.598", "Si -3.844 11.521 18.696", "Si 0.004 1.896 20.057", "Si -1.920 9.593 21.419", "Si -5.773 3.818 22.780", "Si 0.002 7.664 24.144", "Si -0.004 9.590 25.505", "Si 1.929 5.741 26.870", "Si 1.921 7.672 28.228", "Si -3.857 7.625 29.566", "Si 0.005 3.822 18.696", "Si 0.004 5.745 20.058", "Si -5.770 5.743 21.418", "Si -5.769 7.665 22.780", "Si -3.849 3.815 24.141", "Si -3.842 5.738 25.502", "Si -1.930 1.892 26.865", "Si -1.922 3.806 28.243", "Si -7.691 3.846 29.573", "Si -0.009 5.730 30.964", "Si -5.767 5.710 32.416", "Si -5.658 7.743 33.668", "Si -3.963 3.683 35.138", "Si -4.747 5.694 36.232", "Si 0.002 9.572 30.966", "Si 1.984 5.745 32.229", "Si 1.999 7.609 33.632", "Si -3.813 7.698 35.179", "Si -3.854 9.582 36.840", "Si -3.881 5.713 30.968", "Si -1.917 1.876 32.336", "Si -1.974 3.814 33.678", "Si 3.809 7.586 35.190", "Si 0.550 2.070 36.251", "Si -3.840 9.585 30.850", "Si -1.958 5.730 32.314", "Si -1.998 7.677 33.623", "Si 0.070 4.016 34.882", "Si -0.405 5.966 36.361", "Si 0.021 1.897 30.996", "Si -1.976 9.570 32.255", "Si -5.846 3.698 33.735", "Si -0.001 7.641 34.804", "Si 0.412 9.299 36.376", "Ti -2.791 6.884 37.617", "Ti -5.764 5.774 38.774", "P 1.517 6.035 37.647", "Si -0.077 3.367 38.200", "Si -2.513 2.482 38.912", "Si -1.311 5.319 38.949", "Ti -4.788 2.919 40.001", "Ti -3.830 9.628 41.189", "Si -0.348 2.037 40.161", "Si 2.277 7.486 40.144", "Si -0.550 6.518 41.266", "Si 0.590 8.947 41.287", "Ti -2.866 6.772 42.412", "Si 1.625 6.054 42.452", "Si 0.328 3.602 42.431", "Ti -1.120 0.789 37.687", "Ti 0.074 7.733 38.819", "Si -3.766 4.388 37.995", "Si -1.569 9.365 37.718", "Si -4.451 8.222 38.964", "Si -3.174 11.005 38.914", "Ti 1.015 4.897 39.996", "Ti -1.902 3.877 41.198", "Si -2.203 8.000 40.048", "Si -3.506 5.622 40.118", "Si -6.321 4.547 41.272", "Si -5.192 7.031 41.265", "Ti -0.943 0.975 42.437", "Si -4.134 4.147 42.437", "Si -1.589 9.387 42.447", "Ti -1.816 3.735 36.487", "Ti -5.756 5.795 43.594", "Si -2.517 2.633 43.614", "Si -1.295 5.117 43.611", "Ti -4.794 2.911 44.788", "Ti -3.835 9.641 45.982", "Si -0.316 2.225 44.800", "Si 2.274 7.442 44.808", "Si -0.598 6.469 45.988", "Si 0.633 8.972 45.993", "Ti -2.870 6.753 47.175", "Ti -5.759 5.792 48.351", "Si 1.601 6.073 47.182", "Si 0.357 3.585 47.173", "Si -2.525 2.641 48.358", "Si -1.294 5.091 48.359", "Ti -4.797 2.901 49.553", "Ti -3.835 9.638 50.733", "Si -0.324 2.196 49.561", "Si 2.278 7.455 49.561", "Si -0.601 6.479 50.767", "Si 0.631 8.945 50.769", "Ti -2.873 6.745 51.897", "Ti -5.760 5.783 53.086", "Si 1.596 6.060 51.897", "Si 0.357 3.582 51.898", "Si -2.529 2.619 53.086", "Si -1.290 5.097 53.085", "Ti 0.015 7.724 43.600", "Si -4.443 8.393 43.618", "Si -3.221 10.886 43.622", "Ti 0.981 4.829 44.789", "Ti -1.908 3.871 45.985", "Si -2.240 7.996 44.805", "Si -3.494 5.520 44.794", "Si -6.376 4.543 45.988", "Si -5.141 7.040 45.986", "Ti -0.946 0.982 47.176", "Ti 0.014 7.716 48.350", "Si -4.174 4.151 47.175", "Si -1.571 9.357 47.178", "Si -4.448 8.410 48.361", "Si -3.219 10.870 48.360", "Ti 0.978 4.823 49.554", "Ti -1.910 3.864 50.734", "Si -2.248 7.971 49.562", "Si -3.495 5.533 49.560", "Si -6.375 4.557 50.768", "Si -5.144 7.016 50.770", "Ti -0.948 0.971 51.897", "Ti 0.014 7.708 53.086", "Si -4.179 4.135 51.897", "Si -1.568 9.356 51.898", "Si -4.454 8.393 53.086", "Si -3.215 10.872 53.085"]}, "notes_on_the_results": {"warnings": ["In r²SCAN a site in the second atomic layer of Si is only 0.01 eV over the interface's lowest and gives a shift of −0.13 eV, so the shift hangs on which is taken.", "In r²SCAN a site about halfway to the interior of Si differs from the like site there by −0.11 eV, so that reference depends on its depth or its neighbours."]}, "run_times": ["r²SCAN relaxation in our DFT code, 25 runs (205 to 206 atoms): 244 to 757 s each on 16 vCPUs (AMD EPYC).", "search of the dopant's sites with the learned potential PET-MAD (205 atoms): 749 s on 16 vCPUs (Intel Xeon).", "r²SCAN single point in our DFT code, 24 runs (2 to 205 atoms): 3 to 824 s each on 16 vCPUs (AMD EPYC).", "run in our DFT code that needed a larger machine, 3 runs (205 atoms): 543 to 904 s each on 16 vCPUs (AMD EPYC).", "r²SCAN single point in our DFT code, 7 runs (205 to 410 atoms): 261 to 647 s each on 32 vCPUs (AMD EPYC).", "HSE06 single point in our DFT code, 12 runs (205 atoms): 147 to 613 s each on 32 vCPUs (AMD EPYC).", "r²SCAN relaxation in our DFT code, 4 runs (410 atoms): 339 to 593 s each on 32 vCPUs (AMD EPYC).", "r²SCAN band edges of a bulk crystal in our DFT code, 2 runs (2 atoms): 5 s each on 16 vCPUs (AMD EPYC).", "HSE06 band edges of a bulk crystal in our DFT code (2 atoms): 7 s on 16 vCPUs (AMD EPYC)."]}